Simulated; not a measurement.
{"formula": "Ga2O3", "space_group": "C2/m", "property": "the electronic and static permittivities, Born charges and optical vibrations at Γ", "method": {"name": "the dielectric response, starting from the crystal as relaxed in r²SCAN+D3", "program": "our DFT code", "run_in": "r²SCAN+D3", "as_run": ["Our DFT code calculated the response to a field and the vibrations at Γ by perturbation theory in r²SCAN+D3, for the relaxed crystal."], "by_quantity": ["birefringence: r²SCAN+D3, of the electrons alone, at long wavelengths; in size", "refractive index: r²SCAN+D3, of the electrons alone, at long wavelengths"], "in_general": "Perturbation theory gives the electronic permittivity and, except in most magnets, the Born charges. Where it can't take the ground state's functional, another stands in. Harmonic vibrations give the ions' part. Against measurements, r²SCAN's electronic permittivity was typically 5% off (HSE06's 2%), at worst 31% high or 66% low, and the top frequency 3%. Across 120 crystals, r²SCAN's static permittivity was typically 4% off below 20, and 21% above. Our DFT code gives the electrons' response and force constants. A repeat uses VASP. Our own scripts take slopes where runs give only forces or Berry phases, impose symmetry and sum rules, find the modes, and apply Gonze and Lee's formulas."}, "notes": ["Our DFT code calculated the response to a field and the vibrations at Γ by perturbation theory in r²SCAN+D3, for the relaxed crystal."], "values": {"electronic_permittivity": 3.76, "static_permittivity": 10.8, "refractive_index": 1.94, "birefringence": 0.032, "lowest_optical_vibration_at_Γ_in_cm⁻¹": 112, "highest_vibration_at_Γ_without_the_longitudinal_shift_in_cm⁻¹": 769, "highest_vibration_at_Γ_with_the_longitudinal_shift_in_cm⁻¹": 797}, "structure": {"cell": {"a": 12.212, "b": 3.032, "c": 5.796, "beta": 103.8}, "sites": [["Ga", "4i", 0.0908, 0, 0.2951], ["Ga", "4i", 0.3411, 0, 0.1856], ["O", "4i", 0.1651, 0, 0.6092], ["O", "4i", 0.1731, 0, 0.0628], ["O", "4i", 0.4963, 0, 0.7557]], "relaxed_in": "r²SCAN+D3", "starting_structure": "a measured one from the Crystallography Open Database"}, "notes_on_the_results": {"notes": ["Electronic permittivity ε∞, with the ions held: 3.81 along b, and from 3.69 to 3.79 in the plane of a and c, with a mean of 3.76. Well below the gap and above the vibrations, the mean gives a refractive index of 1.940, and the birefringence is 0.032.", "Born charges in e, as means over directions: Ga1 +2.90 (principal values +2.64, +2.89 and +3.16), Ga2 +3.27, O1 −2.02 (principal values −2.48, −2.11 and −1.48), O2 −2.17 (principal values −2.48, −2.05 and −1.97), O3 −1.98 (principal values −2.32, −2.25 and −1.36).", "Static permittivity, with the ions free and the cell held: 10.2 along b, and from 9.90 to 12.4 in the plane of a and c, with a mean of 10.8. Of the 7.09 that the ions add to the mean, 1.91 comes from the vibration at 207 cm⁻¹ (kinetic energy 85% O and 15% Ga), 1.10 from that at 302 cm⁻¹ (92% O) and 1.06 from that at 433 cm⁻¹ (86% O and 14% Ga). The polar vibrations' mean frequency, weighted by what each adds and taken over inverse squares, is 290 cm⁻¹.", "Optical vibrations at Γ, without the longitudinal shift, run from 112 to 769 cm⁻¹, and number 27. The lowest one's kinetic energy is 90% Ga, and the highest one's 98% O. With the field that a long polar wave brings, the highest frequency in any direction is 797 cm⁻¹, and that vibration's kinetic energy is 86% O and 14% Ga."]}, "run_times": {"this_calculation": ["Our DFT code, r²SCAN+D3 DFPT Γ-point phonons, permittivity and Born charges with their ground state (10 atoms, 96 k-points, 10×10×10 k-mesh for the field's response in a reduced basis): 6.9 min on 16 vCPUs (AMD EPYC)."]}}